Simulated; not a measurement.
{"formula": "Rb4Np3HfS8", "space_group": "R-3m", "property": "relaxed structure and formation energy", "method": {"name": "r²SCAN+rVV10", "program": "dft", "known_error": "On compounds of Pa to Cm in our tests, with or without rVV10, it missed over 50 measured formation enthalpies by 0.07 to 0.08 eV per atom and 147 volumes by 2.2% on average."}, "notes": ["A learned potential took the relaxation's first steps, and DFT finished it. No distortion of lower symmetry was looked for, except any that an order of spins or orbitals brings, so the crystal may be unstable against one.", "The values with spin–orbit coupling rest on a further run, with no atom moved and the spins started along c. All the others leave it out. With Pa to Cm we haven't tested the coupling's effect on the formation energy against measurement, and it can differ much between functionals and between programs.", "The hull is built from a list of measured and predicted phases of these elements, in the same method. Most of those were relaxed by a learned potential and then loosely by DFT, which in a few left the potential's cell as it was.", "In our tests the cohesive energies of 22 transition metals missed by 0.4 eV per atom on average, and a compound carries its elements' errors in proportion.", "In our tests the cohesive energies of Th to Cm missed by up to 1 eV per atom.", "The states at the Fermi level are averaged over about 0.1 eV.", "A label such as Rb1 counts that element's sites, in the structure's order.", "The formation energy is relative to bcc Rb, α-Np, hcp Hf and orthorhombic S₈.", "Our list of phases has no other structure of this formula, so none was compared.", "A partly filled 5f shell has several states in r²SCAN, and a calculation can end in one that is up to 0.1 eV per atom above the lowest, with another gap and another ranking of the magnetic orders. In our tests, r²SCAN's volumes for metals with moments on uranium, plutonium or americium ran from 6% too small to 15% too large.", "The moments on neptunium are the spins alone, without the orbital moment, which opposes the spin and is usually as large or larger. The real moments on neptunium, and their order, may be quite different, and in many such metals they vanish.", "Neptunium has no stable isotope, so this crystal is radioactive.", "DFT can miss strong correlation in the 5f bands of neptunium, so the real states at the Fermi level may be quite different.", "r²SCAN+rVV10 can give a metal moments that are too large, or that the real one lacks, and can choose the wrong order."], "values": {"formation_energy_eV_per_atom": -1.846, "energy_above_hull_meV_per_atom": 30, "cohesive_energy_eV_per_atom": 4.93, "band_gap_eV": 0.0, "states_at_fermi_level_per_eV_per_atom": 0.17, "unenhanced_sommerfeld_coefficient_mJ_per_K2_per_mol_of_atoms": 0.4, "density_g_per_cm3": 5.71, "volume_Å3_per_atom": 27.03, "magnetic_order": "antiferromagnetic", "kind_of_order_is_decided_in_this_method": true, "net_moment_μB_per_formula_unit": 0.0, "formation_energy_with_spin_orbit_eV_per_atom": -1.778, "band_gap_with_spin_orbit_eV": 0.0, "states_at_fermi_level_with_spin_orbit_per_eV_per_atom": 0.24, "dimensions_of_bonding": 3, "is_polar": false, "nearest_neighbours_Å": {"Hf–S": 2.62, "Np–S": 2.8, "Rb–S": 3.26}, "neighbours": {"Rb1": "6 S at 3.43 Å [RbS₆ octahedron, angles 78 to 102°]", "Rb2": "6 S at 3.26 Å", "Np": "6 S (2 at 2.80 and 4 at 2.83 Å) [NpS₆ octahedron, angles 80 to 100°]", "Hf": "6 S at 2.62 Å [HfS₆ octahedron]", "S1": "3 Np at 2.80 Å and 3 Rb at 3.26 Å", "S2": "1 Hf at 2.62 Å, 2 Np at 2.83 Å and 3 Rb (2 at 3.26 and 1 at 3.43 Å)"}, "lowest_mixture_of_other_formulas": [{"formula": "RbNpS2", "space_group": "R-3m", "share_of_atoms": 0.75, "formation_energy_eV_per_atom": -1.922, "structure_is_from": "Alexandria"}, {"formula": "Rb2HfS3", "space_group": "Pnma", "share_of_atoms": 0.188, "formation_energy_eV_per_atom": -1.735, "structure_is_from": "Alexandria"}, {"formula": "HfS", "space_group": "P-6m2", "share_of_atoms": 0.062, "formation_energy_eV_per_atom": -1.741, "structure_is_from": "the Materials Project"}], "energy_above_that_mixture_meV_per_atom": 30}, "structure": {"cell": {"a": 8.104, "c": 22.817}, "sites": [["Rb", "3a", 0, 0, 0], ["Rb", "9e", 0.5, 0, 0], ["Np", "9d", 0.5, 0, 0.5], ["Hf", "3b", 0, 0, 0.5], ["S", "6c", 0, 0, 0.2338], ["S", "18h", 0.1551, 0.8449, 0.5641]], "relaxed_in": "r²SCAN+rVV10", "before_relaxation": {"source": "a calculated one from the Alexandria database", "space_group": "R-3m", "cell": {"a": 8.052, "c": 23.098}, "sites": [["Rb", "3a", 0, 0, 0], ["Rb", "9e", 0.5, 0, 0], ["Np", "9d", 0.5, 0, 0.5], ["Hf", "3b", 0, 0, 0.5], ["S", "6c", 0, 0, 0.2314], ["S", "18h", 0.1573, 0.8427, 0.5629]]}}, "notes_on_the_results": {"notes": ["Through its 6 S, Np shares edges with 4 Np and 2 Hf. Through its 6 S, Hf shares edges with 6 Np. That count leaves out Rb."]}, "run_times": {"relaxation_and_ground_state": ["The learned potential PET-OMat, first guess at the structure, which DFT may not use (16 atoms): 8 s on 4 vCPUs (Intel Xeon).", "r²SCAN+rVV10 single point (16 atoms, 25 k-points, spin-polarised): 3.8 min on 4 vCPUs (Intel Xeon).", "r²SCAN+rVV10 single point, 10 runs (spin-polarised): from 37 s (32 atoms, 49 k-points, light settings) to 18 min (32 atoms, 64 k-points, light settings) on 16 vCPUs, summing to 45 min.", "r²SCAN+rVV10 single point, 2 runs (spin-polarised): 17 min (32 atoms, 256 k-points) and 58 min (64 atoms, 64 k-points, light settings) on 32 vCPUs (Intel Xeon).", "r²SCAN+rVV10 relaxation (16 atoms, 100 k-points, spin-polarised, 6 steps): 9.8 min on 16 vCPUs (Intel Xeon).", "r²SCAN+rVV10 single point, with its SCF unconverged (64 atoms, 64 k-points, spin-polarised, light settings): 39 min on 16 vCPUs (Intel Xeon).", "r²SCAN+rVV10 single point with band energies (32 atoms, 256 k-points, bands at 35 k-points, spin-polarised): 15 min on 32 vCPUs (Intel Xeon).", "r²SCAN+rVV10 single point with density of states (32 atoms, 36 k-points, 288-point k-mesh for the density of states, spin-polarised): 3.6 min on 16 vCPUs (Intel Xeon).", "r²SCAN+rVV10+SOC single point with density of states (32 atoms, 36 k-points, 288-point k-mesh for the density of states): 42 min on 16 vCPUs (Intel Xeon).", "Together these used 85 vCPU-hours."]}}